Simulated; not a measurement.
{"material": "amorphous ZrO₂ on InP", "family": "amorphous insulators on silicon, germanium and other cubic channels", "design": {"channel": "InP", "host": "Zr", "guest": null, "share": 0.3, "nitrogen": 0}, "what": "one periodic stack of amorphous ZrO₂ and InP(001), with two interfaces", "formula": "In48Zr46O104P40", "method": "A stack is periodic, with two abrupt interfaces on InP(001), and has no native oxide, interlayer, hydrogen or fixed charge. Both of the channel's faces end in In. The insulator has just enough extra anions to take the electrons of the faces' cut bonds. The insulator was melted and quenched between the faces by the learned potential PET-MAD, with every mass set to 25 u, under restraints that keep the channel whole, its back bonds free of anions, the anions apart and the film unpolarised. Then r²SCAN relaxed it for up to about eight steps at one k-point, with the channel's inner planes held, and lined up the two sides by the potentials at their atoms. The insulator's edges are medians over 6 cells of the glass alone, which PET-MAD quenched and r²SCAN relaxed. They are from PBE0 with 1/ε∞ of exact exchange, in one snapshot of PET-MAD's zero-point and 300 K vibrations. The channel's edges are HSE06's at r²SCAN's lattice, with the valence edge raised as spin–orbit coupling raises r²SCAN's. The code is our DFT code, but for the channel's lattice and spin–orbit shift and the glass's ε∞, which are VASP's.", "check_against_measurements": {"summary": "This method failed its check, against internal photoemission from one group on 12 channels and photoemission from seven groups on silicon. Between channels, a change in the insulator's conduction edge over the channel's valence edge was 0.68 eV off (root mean square), where 0.5 was allowed and predicting no change gives 0.70. A change of insulator was 0.69 eV off for electrons, against 0.64, and 0.87 for holes, against 0.92. Without silica, both were about twice as far off as predicting no change. Against internal photoemission, the conduction edges of insulators other than silica lay 0.5 eV too low on silicon, on average, and 0.5 eV too high on germanium. Barriers for holes were 0.7 eV too high on average, and Al₂O₃'s and HfO₂'s on silicon 0.9 to 2.3 eV too high. Nine of the alloy channels weren't compared, SiGe among them. The channel's gap, which the barrier for electrons subtracts, is unchecked, as are the density, the permittivity and the bonds.", "properties": {}}, "caveats": ["The potential feels no long-range field, and it sets where the ions near the interface end up, and so the interface's dipole. Melting eight pairs again in r²SCAN moved their mean barriers by up to 0.7 eV, and the standard errors leave that out.", "A stack has a gap if r²SCAN gives it over 0.3 eV at its one k-point. The others are averaged in, and the mean is unsound if they are the majority.", "By our own rule, a cell is partly crystallised if its cations' strongest Bragg peak is over half a perfect crystal's. Glassy ones have 0.15 to 0.4 of it, and some lie between.", "The hybrid's gaps of these glasses can miss those of real films by about 2 eV either way. Silica's is 9.9 eV against a measured 8.9 (Afanas'ev and Stesmans, 2000)."], "this_stack": {"electron_barrier_ev": 2.088, "hole_barrier_ev": 2.031, "r2scan_gap_at_one_k_point_ev": 1.627}, "mean_of_all_stacks": {"electron_barrier_ev": 2.071, "hole_barrier_ev": 2.048, "percent_with_a_gap": 100.0}, "partly_crystallised": false, "strongest_bragg_peak_of_the_cations": 0.205, "mean_atom_of_the_channel_faces": {"bonds_to_insulator_anions": 2.562, "bonds_to_insulator_cations": 0.0, "bonds_along_the_face": 0.0, "share_with_under_four_bonds": 0.0}, "largest_force_left_ev_angstrom": 0.381, "quench_ps": 13.8, "structure_from_learned_potential": {"lattice_angstrom": [[11.81, 0.0, 0.0], [0.0, 11.81, 0.0], [0.0, 0.0, 31.808]], "sites_fractional": [["In", 0.0139, 0.003, 0.444], ["In", 0.2066, 0.2352, 0.487], ["In", 0.0193, 0.5211, 0.4645], ["In", 0.2368, 0.76, 0.4724], ["In", 0.4664, 0.9792, 0.4671], ["In", 0.7804, 0.2499, 0.468], ["In", 0.5276, 0.5314, 0.4626], ["In", 0.7604, 0.7849, 0.4683], ["P", 0.1341, 0.3739, 0.4224], ["P", 0.3642, 0.1388, 0.4284], ["P", 0.1401, 0.8636, 0.4116], ["P", 0.377, 0.6384, 0.4215], ["P", 0.6346, 0.3726, 0.4229], ["P", 0.879, 0.1367, 0.4104], ["P", 0.6182, 0.8841, 0.4203], ["P", 0.8774, 0.6398, 0.4193], ["In", 0.0113, 0.2636, 0.3699], ["In", 0.2606, 0.0098, 0.3724], ["In", 0.9999, 0.7484, 0.3692], ["In", 0.2573, 0.5034, 0.3743], ["In", 0.5001, 0.251, 0.3759], ["In", 0.7473, 0.002, 0.3712], ["In", 0.5013, 0.7526, 0.3718], ["In", 0.7546, 0.5037, 0.3739], ["P", 0.125, 0.125, 0.3249], ["P", 0.375, 0.375, 0.3249], ["P", 0.125, 0.625, 0.3249], ["P", 0.375, 0.875, 0.3249], ["P", 0.625, 0.125, 0.3249], ["P", 0.875, 0.375, 0.3249], ["P", 0.625, 0.625, 0.3249], ["P", 0.875, 0.875, 0.3249], ["In", 0.0, 0.0, 0.2785], ["In", 0.25, 0.25, 0.2785], ["In", 0.0, 0.5, 0.2785], ["In", 0.25, 0.75, 0.2785], ["In", 0.5, 0.0, 0.2785], ["In", 0.75, 0.25, 0.2785], ["In", 0.5, 0.5, 0.2785], ["In", 0.75, 0.75, 0.2785], ["P", 0.125, 0.375, 0.2321], ["P", 0.375, 0.125, 0.2321], ["P", 0.125, 0.875, 0.2321], ["P", 0.375, 0.625, 0.2321], ["P", 0.625, 0.375, 0.2321], ["P", 0.875, 0.125, 0.2321], ["P", 0.625, 0.875, 0.2321], ["P", 0.875, 0.625, 0.2321], ["In", 0.0, 0.25, 0.1856], ["In", 0.25, 0.0, 0.1856], ["In", 0.0, 0.75, 0.1856], ["In", 0.25, 0.5, 0.1856], ["In", 0.5, 0.25, 0.1856], ["In", 0.75, 0.0, 0.1856], ["In", 0.5, 0.75, 0.1856], ["In", 0.75, 0.5, 0.1856], ["P", 0.125, 0.125, 0.1392], ["P", 0.375, 0.375, 0.1392], ["P", 0.125, 0.625, 0.1392], ["P", 0.375, 0.875, 0.1392], ["P", 0.625, 0.125, 0.1392], ["P", 0.875, 0.375, 0.1392], ["P", 0.625, 0.625, 0.1392], ["P", 0.875, 0.875, 0.1392], ["In", 0.0048, 0.993, 0.0902], ["In", 0.2486, 0.2515, 0.0926], ["In", 0.0058, 0.4951, 0.0932], ["In", 0.2484, 0.7529, 0.092], ["In", 0.5011, 0.9997, 0.0907], ["In", 0.7507, 0.2461, 0.0922], ["In", 0.4921, 0.5105, 0.0911], ["In", 0.7512, 0.7469, 0.0921], ["P", 0.1167, 0.363, 0.0443], ["P", 0.3729, 0.1288, 0.0454], ["P", 0.1326, 0.8704, 0.0405], ["P", 0.362, 0.6311, 0.0419], ["P", 0.6242, 0.3812, 0.0476], ["P", 0.8639, 0.1076, 0.0453], ["P", 0.6196, 0.8618, 0.0439], ["P", 0.8865, 0.6267, 0.0469], ["In", 1.0, 0.2124, 0.9978], ["In", 0.2628, 0.9971, 0.9932], ["In", 0.0058, 0.7384, 0.9917], ["In", 0.2179, 0.5103, 0.9972], ["In", 0.4821, 0.2756, 0.0022], ["In", 0.7523, 0.9689, 0.9957], ["In", 0.4808, 0.7634, 0.9916], ["In", 0.7869, 0.4691, 0.0085], ["O", 0.4189, 0.9188, 0.9669], ["O", 0.0686, 0.7954, 0.9315], ["O", 0.9568, 0.6916, 0.6245], ["Zr", 0.6086, 0.616, 0.8138], ["Zr", 0.734, 0.793, 0.5834], ["O", 0.0031, 0.0327, 0.5704], ["Zr", 0.9714, 0.9535, 0.9242], ["Zr", 0.2131, 0.4646, 0.7406], ["O", 0.1077, 0.0137, 0.8846], ["Zr", 0.8544, 0.0156, 0.5317], ["O", 0.1203, 0.8872, 0.6189], ["Zr", 0.7141, 0.0558, 0.6497], ["O", 0.7183, 0.5706, 0.8576], ["O", 0.2457, 0.2695, 0.6308], ["Zr", 0.2017, 0.4126, 0.8422], ["Zr", 0.0952, 0.3378, 0.644], ["O", 0.6719, 0.6235, 0.4865], ["O", 0.125, 0.8334, 0.5286], ["Zr", 0.9691, 0.3213, 0.5451], ["O", 0.1214, 0.3756, 0.5234], ["O", 0.9917, 0.479, 0.6432], ["O", 0.5379, 0.9717, 0.7861], ["O", 0.5976, 0.4807, 0.7415], ["Zr", 0.7712, 0.2314, 0.9235], ["O", 0.0067, 0.2617, 0.6007], ["O", 0.3441, 0.88, 0.4989], ["O", 0.5352, 0.9703, 0.8735], ["O", 0.5255, 0.6245, 0.953], ["Zr", 0.7793, 0.5235, 0.5217], ["Zr", 0.3473, 0.698, 0.8217], ["Zr", 0.3658, 0.706, 0.7163], ["O", 0.5813, 0.1903, 0.9579], ["O", 0.0852, 0.4367, 0.7841], ["O", 0.2699, 0.7879, 0.8711], ["Zr", 0.4611, 0.0756, 0.8265], ["Zr", 0.368, 0.4214, 0.6498], ["O", 0.1449, 0.6138, 0.5882], ["O", 0.3031, 0.9724, 0.5852], ["O", 0.0649, 0.5744, 0.9641], ["O", 0.2172, 0.7372, 0.6803], ["O", 0.5165, 0.5042, 0.6127], ["O", 0.1217, 0.0733, 0.4898], ["Zr", 0.0261, 0.7159, 0.5575], ["O", 0.721, 0.815, 0.7344], ["Zr", 0.9033, 0.2011, 0.705], ["Zr", 0.1683, 0.8996, 0.8409], ["O", 0.9051, 0.8482, 0.5711], ["O", 0.5291, 0.7462, 0.6918], ["O", 0.8543, 0.5913, 0.7005], ["O", 0.9153, 0.087, 0.7472], ["O", 0.9565, 0.8478, 0.6875], ["O", 0.5587, 0.2681, 0.7228], ["O", 0.1596, 0.6095, 0.4956], ["Zr", 0.5232, 0.6709, 0.6361], ["O", 0.5968, 0.011, 0.6969], ["O", 0.3052, 0.0211, 0.8223], ["O", 0.0765, 0.5727, 0.7196], ["Zr", 0.2602, 0.5442, 0.5434], ["Zr", 0.1465, 0.6612, 0.8985], ["O", 0.1148, 0.9774, 0.786], ["Zr", 0.4701, 0.3692, 0.7657], ["Zr", 0.0064, 0.9485, 0.7387], ["Zr", 0.4127, 0.5026, 0.9282], ["O", 0.0806, 0.2961, 0.9446], ["O", 0.1621, 0.9696, 0.7057], ["Zr", 0.5264, 0.322, 0.8648], ["O", 0.9039, 0.0697, 0.6585], ["Zr", 0.9585, 0.9288, 0.6269], ["O", 0.085, 0.0683, 0.9651], ["O", 0.4824, 0.2321, 0.5588], ["O", 0.4495, 0.1699, 0.8825], ["O", 0.5738, 0.4377, 0.9122], ["O", 0.7742, 0.8845, 0.6405], ["Zr", 0.6897, 0.3756, 0.7061], ["Zr", 0.0982, 0.6234, 0.6562], ["O", 0.3469, 0.0638, 0.6551], ["O", 0.6475, 0.4173, 0.5323], ["O", 0.7214, 0.4335, 0.6502], ["O", 0.5616, 0.7731, 0.5829], ["O", 0.4921, 0.657, 0.8546], ["O", 0.8924, 0.878, 0.9737], ["Zr", 0.4996, 0.4061, 0.5606], ["O", 0.0521, 0.7663, 0.8477], ["Zr", 0.3503, 0.1647, 0.6014], ["Zr", 0.5644, 0.8705, 0.7388], ["O", 0.5056, 0.9804, 0.5351], ["O", 0.7081, 0.7804, 0.8286], ["Zr", 0.1691, 0.1614, 0.9146], ["O", 0.3463, 0.6872, 0.5454], ["Zr", 0.4965, 0.0561, 0.9297], ["O", 0.6613, 0.985, 0.9389], ["O", 0.3619, 0.405, 0.8792], ["O", 0.8729, 0.3371, 0.8937], ["Zr", 0.4747, 0.1388, 0.6913], ["Zr", 0.9422, 0.508, 0.7515], ["Zr", 0.4078, 0.8403, 0.5618], ["O", 0.905, 0.1835, 0.5162], ["O", 0.7722, 0.6321, 0.5718], ["O", 0.4872, 0.7235, 0.773], ["O", 0.2403, 0.5853, 0.8458], ["O", 0.0718, 0.5012, 0.8835], ["O", 0.724, 0.8688, 0.5273], ["O", 0.9389, 0.6234, 0.5168], ["O", 0.3759, 0.8848, 0.7142], ["O", 0.3989, 0.5859, 0.6721], ["O", 0.0529, 0.2781, 0.6989], ["Zr", 0.6003, 0.1024, 0.556], ["Zr", 0.9712, 0.4292, 0.9286], ["O", 0.3552, 0.3842, 0.7143], ["O", 0.6871, 0.7542, 0.92], ["Zr", 0.6753, 0.5854, 0.9167], ["O", 0.8612, 0.3264, 0.9768], ["O", 0.6995, 0.1212, 0.5054], ["O", 0.7426, 0.207, 0.68], ["O", 0.3023, 0.3883, 0.7913], ["Zr", 0.8338, 0.5374, 0.6263], ["O", 0.202, 0.4749, 0.6658], ["O", 0.2722, 0.8227, 0.7875], ["O", 0.8627, 0.8936, 0.8762], ["O", 0.6696, 0.2338, 0.8751], ["O", 0.384, 0.7955, 0.6256], ["O", 0.3127, 0.1059, 0.9416], ["O", 0.8463, 0.3601, 0.734], ["O", 0.4146, 0.4766, 0.5122], ["O", 0.8931, 0.9216, 0.4811], ["O", 0.4544, 0.271, 0.6446], ["O", 0.3258, 0.4317, 0.5851], ["Zr", 0.8089, 0.7522, 0.6894], ["O", 0.3729, 0.401, 0.9757], ["O", 0.7044, 0.6773, 0.6431], ["O", 0.8156, 0.5317, 0.9462], ["O", 0.5644, 0.0918, 0.6206], ["O", 0.7532, 0.0475, 0.5845], ["O", 0.8782, 0.6068, 0.7935], ["O", 0.2499, 0.1592, 0.5479], ["Zr", 0.8854, 0.7591, 0.8241], ["Zr", 0.1562, 0.9995, 0.5471], ["Zr", 0.2762, 0.9805, 0.7555], ["O", 0.8723, 0.0987, 0.9287], ["O", 0.9262, 0.8386, 0.7747], ["O", 0.1724, 0.2602, 0.8649], ["O", 0.8658, 0.4389, 0.5726], ["O", 0.5373, 0.4528, 0.8182], ["O", 0.4969, 0.2379, 0.8066], ["Zr", 0.2673, 0.9038, 0.6526], ["O", 0.2747, 0.6025, 0.9364], ["Zr", 0.6887, 0.8807, 0.8835], ["O", 0.8779, 0.4038, 0.4894], ["O", 0.3008, 0.5993, 0.7601], ["O", 0.3778, 0.1133, 0.7416]]}, "structure_after_r2scan": {"lattice_angstrom": [[11.81, 0.0, 0.0], [0.0, 11.81, 0.0], [0.0, 0.0, 31.808]], "sites_fractional": [["In", 0.0066, 0.9936, 0.4391], ["In", 0.1889, 0.2328, 0.4865], ["In", 0.0061, 0.5109, 0.4669], ["In", 0.2384, 0.7496, 0.4738], ["In", 0.4596, 0.9854, 0.4701], ["In", 0.7738, 0.2452, 0.4697], ["In", 0.5236, 0.5196, 0.4671], ["In", 0.7537, 0.774, 0.4689], ["P", 0.1269, 0.3715, 0.4253], ["P", 0.359, 0.1384, 0.4277], ["P", 0.1419, 0.8555, 0.4113], ["P", 0.3763, 0.6316, 0.4244], ["P", 0.6311, 0.37, 0.4237], ["P", 0.8721, 0.1351, 0.4114], ["P", 0.6111, 0.8819, 0.4231], ["P", 0.8732, 0.6349, 0.4204], ["In", 0.007, 0.2595, 0.3705], ["In", 0.2592, 0.0069, 0.3725], ["In", 0.9965, 0.744, 0.3697], ["In", 0.254, 0.5009, 0.3752], ["In", 0.4981, 0.2483, 0.376], ["In", 0.7415, 0.9975, 0.372], ["In", 0.4987, 0.7502, 0.373], ["In", 0.7502, 0.5002, 0.3743], ["P", 0.125, 0.125, 0.3249], ["P", 0.375, 0.375, 0.3249], ["P", 0.125, 0.625, 0.3249], ["P", 0.375, 0.875, 0.3249], ["P", 0.625, 0.125, 0.3249], ["P", 0.875, 0.375, 0.3249], ["P", 0.625, 0.625, 0.3249], ["P", 0.875, 0.875, 0.3249], ["In", 0.0, 0.0, 0.2785], ["In", 0.25, 0.25, 0.2785], ["In", 0.0, 0.5, 0.2785], ["In", 0.25, 0.75, 0.2785], ["In", 0.5, 0.0, 0.2785], ["In", 0.75, 0.25, 0.2785], ["In", 0.5, 0.5, 0.2785], ["In", 0.75, 0.75, 0.2785], ["P", 0.125, 0.375, 0.2321], ["P", 0.375, 0.125, 0.2321], ["P", 0.125, 0.875, 0.2321], ["P", 0.375, 0.625, 0.2321], ["P", 0.625, 0.375, 0.2321], ["P", 0.875, 0.125, 0.2321], ["P", 0.625, 0.875, 0.2321], ["P", 0.875, 0.625, 0.2321], ["In", 0.0, 0.25, 0.1856], ["In", 0.25, 0.0, 0.1856], ["In", 0.0, 0.75, 0.1856], ["In", 0.25, 0.5, 0.1856], ["In", 0.5, 0.25, 0.1856], ["In", 0.75, 0.0, 0.1856], ["In", 0.5, 0.75, 0.1856], ["In", 0.75, 0.5, 0.1856], ["P", 0.125, 0.125, 0.1392], ["P", 0.375, 0.375, 0.1392], ["P", 0.125, 0.625, 0.1392], ["P", 0.375, 0.875, 0.1392], ["P", 0.625, 0.125, 0.1392], ["P", 0.875, 0.375, 0.1392], ["P", 0.625, 0.625, 0.1392], ["P", 0.875, 0.875, 0.1392], ["In", 0.0054, 0.9927, 0.0905], ["In", 0.2488, 0.2518, 0.0921], ["In", 0.0058, 0.4949, 0.0919], ["In", 0.2505, 0.7506, 0.0909], ["In", 0.502, 0.9985, 0.0903], ["In", 0.7464, 0.2499, 0.0916], ["In", 0.492, 0.5098, 0.0904], ["In", 0.751, 0.7458, 0.0917], ["P", 0.1188, 0.3646, 0.0426], ["P", 0.3784, 0.1343, 0.0454], ["P", 0.1301, 0.868, 0.0404], ["P", 0.36, 0.6246, 0.0398], ["P", 0.6178, 0.3806, 0.0449], ["P", 0.8648, 0.1111, 0.047], ["P", 0.6148, 0.854, 0.0435], ["P", 0.8826, 0.6226, 0.045], ["In", 0.9957, 0.2183, 0.998], ["In", 0.2642, 0.9986, 0.9974], ["In", 0.0046, 0.7314, 0.9909], ["In", 0.2227, 0.5015, 0.991], ["In", 0.4692, 0.2889, 0.9963], ["In", 0.7568, 0.9674, 0.0012], ["In", 0.479, 0.7501, 0.9882], ["In", 0.7778, 0.4701, 0.0046], ["O", 0.418, 0.9154, 0.9699], ["O", 0.0703, 0.7916, 0.9319], ["O", 0.9482, 0.7048, 0.6292], ["Zr", 0.5945, 0.5518, 0.8026], ["Zr", 0.7409, 0.7918, 0.5859], ["O", 0.0291, 0.0075, 0.5707], ["Zr", 0.979, 0.956, 0.9293], ["Zr", 0.1975, 0.4488, 0.7344], ["O", 0.116, 0.0097, 0.8871], ["Zr", 0.874, 0.9912, 0.5335], ["O", 0.1285, 0.8372, 0.6279], ["Zr", 0.7462, 0.0608, 0.6492], ["O", 0.7047, 0.5694, 0.8483], ["O", 0.2192, 0.2267, 0.6243], ["Zr", 0.1831, 0.3976, 0.8376], ["Zr", 0.1238, 0.3661, 0.6318], ["O", 0.6669, 0.6132, 0.4901], ["O", 0.1183, 0.8165, 0.5235], ["Zr", 0.9484, 0.3017, 0.555], ["O", 0.1006, 0.3453, 0.5351], ["O", 0.006, 0.4988, 0.6349], ["O", 0.4965, 0.9525, 0.779], ["O", 0.6868, 0.4898, 0.7536], ["Zr", 0.7598, 0.2203, 0.9244], ["O", 0.9831, 0.2722, 0.6181], ["O", 0.3239, 0.8932, 0.5023], ["O", 0.54, 0.947, 0.8823], ["O", 0.514, 0.6173, 0.9445], ["Zr", 0.7704, 0.5118, 0.527], ["Zr", 0.3432, 0.6705, 0.8199], ["Zr", 0.3749, 0.7024, 0.7243], ["O", 0.5772, 0.1937, 0.9575], ["O", 0.075, 0.4435, 0.7827], ["O", 0.2704, 0.7761, 0.865], ["Zr", 0.471, 0.035, 0.8348], ["Zr", 0.3793, 0.4385, 0.6531], ["O", 0.151, 0.6212, 0.5886], ["O", 0.2912, 0.9588, 0.586], ["O", 0.0536, 0.5696, 0.9581], ["O", 0.2382, 0.7322, 0.6852], ["O", 0.502, 0.515, 0.6096], ["O", 0.1061, 0.0699, 0.4863], ["Zr", 0.0276, 0.7027, 0.5549], ["O", 0.7328, 0.8294, 0.7355], ["Zr", 0.9487, 0.2258, 0.6901], ["Zr", 0.1676, 0.8967, 0.8428], ["O", 0.914, 0.8375, 0.5702], ["O", 0.5417, 0.7505, 0.6956], ["O", 0.8595, 0.5917, 0.6966], ["O", 0.9836, 0.1278, 0.7366], ["O", 0.9712, 0.846, 0.6937], ["O", 0.5595, 0.2837, 0.7172], ["O", 0.153, 0.5963, 0.5007], ["Zr", 0.5344, 0.6719, 0.6395], ["O", 0.6166, 0.024, 0.6937], ["O", 0.3121, 0.0011, 0.8246], ["O", 0.0739, 0.5762, 0.7162], ["Zr", 0.2648, 0.5456, 0.5456], ["Zr", 0.13, 0.6503, 0.8974], ["O", 0.1431, 0.9595, 0.783], ["Zr", 0.4252, 0.2898, 0.7629], ["Zr", 0.0275, 0.968, 0.7369], ["Zr", 0.3988, 0.5083, 0.91], ["O", 0.0744, 0.2971, 0.9434], ["O", 0.189, 0.9725, 0.7043], ["Zr", 0.5136, 0.2936, 0.863], ["O", 0.9289, 0.0587, 0.6561], ["Zr", 0.9769, 0.908, 0.6278], ["O", 0.0851, 0.0742, 0.9662], ["O", 0.4758, 0.2145, 0.5573], ["O", 0.4391, 0.1453, 0.8847], ["O", 0.5617, 0.4238, 0.9037], ["O", 0.7907, 0.883, 0.643], ["Zr", 0.7107, 0.3718, 0.7096], ["Zr", 0.1041, 0.6469, 0.6566], ["O", 0.381, 0.0532, 0.6478], ["O", 0.6334, 0.4084, 0.5358], ["O", 0.715, 0.4441, 0.6552], ["O", 0.5695, 0.7758, 0.5851], ["O", 0.4684, 0.5997, 0.8558], ["O", 0.8951, 0.8774, 0.9768], ["Zr", 0.4913, 0.3868, 0.5653], ["O", 0.051, 0.7665, 0.8466], ["Zr", 0.338, 0.1503, 0.5956], ["Zr", 0.5781, 0.8888, 0.7301], ["O", 0.5049, 0.9729, 0.5384], ["O", 0.719, 0.8227, 0.833], ["Zr", 0.1709, 0.1627, 0.9165], ["O", 0.3526, 0.6883, 0.5404], ["Zr", 0.4967, 0.0488, 0.9357], ["O", 0.6631, 0.9875, 0.9457], ["O", 0.3512, 0.3756, 0.8719], ["O", 0.8576, 0.3249, 0.8923], ["Zr", 0.4947, 0.1537, 0.6786], ["Zr", 0.9391, 0.5228, 0.7506], ["Zr", 0.4119, 0.8352, 0.5636], ["O", 0.89, 0.1653, 0.5249], ["O", 0.7744, 0.6283, 0.5748], ["O", 0.491, 0.6739, 0.7764], ["O", 0.2374, 0.5628, 0.8494], ["O", 0.0535, 0.494, 0.8792], ["O", 0.7324, 0.859, 0.5279], ["O", 0.9322, 0.6055, 0.5189], ["O", 0.3933, 0.8858, 0.709], ["O", 0.4344, 0.578, 0.6823], ["O", 0.0955, 0.327, 0.6924], ["Zr", 0.6075, 0.0961, 0.5564], ["Zr", 0.9573, 0.4219, 0.9252], ["O", 0.3467, 0.3691, 0.7103], ["O", 0.6939, 0.7406, 0.9209], ["Zr", 0.6618, 0.5768, 0.9086], ["O", 0.8541, 0.3249, 0.9759], ["O", 0.6737, 0.131, 0.503], ["O", 0.7744, 0.209, 0.6808], ["O", 0.271, 0.3445, 0.7848], ["Zr", 0.8372, 0.5404, 0.6298], ["O", 0.2179, 0.4985, 0.6639], ["O", 0.3021, 0.8011, 0.7769], ["O", 0.8783, 0.8973, 0.8819], ["O", 0.6578, 0.2048, 0.8755], ["O", 0.3917, 0.7831, 0.6253], ["O", 0.3125, 0.1095, 0.9469], ["O", 0.879, 0.3631, 0.7257], ["O", 0.4063, 0.4613, 0.5171], ["O", 0.8931, 0.9113, 0.479], ["O", 0.446, 0.2814, 0.6343], ["O", 0.2992, 0.4255, 0.5914], ["Zr", 0.8211, 0.7559, 0.6918], ["O", 0.3649, 0.405, 0.9648], ["O", 0.7096, 0.6834, 0.6452], ["O", 0.7984, 0.5211, 0.9407], ["O", 0.6048, 0.1274, 0.6227], ["O", 0.7599, 0.026, 0.5826], ["O", 0.8921, 0.6518, 0.7844], ["O", 0.2584, 0.1393, 0.5385], ["Zr", 0.8832, 0.7939, 0.8209], ["Zr", 0.1726, 0.9832, 0.5358], ["Zr", 0.3074, 0.971, 0.7565], ["O", 0.8696, 0.0961, 0.9327], ["O", 0.9252, 0.908, 0.7811], ["O", 0.1515, 0.2525, 0.8642], ["O", 0.8438, 0.4246, 0.5783], ["O", 0.5146, 0.3995, 0.8054], ["O", 0.4931, 0.1882, 0.8082], ["Zr", 0.2799, 0.8959, 0.6553], ["O", 0.264, 0.5988, 0.9335], ["Zr", 0.7061, 0.8806, 0.8919], ["O", 0.8695, 0.3884, 0.4961], ["O", 0.2917, 0.5784, 0.76], ["O", 0.3911, 0.131, 0.7326]]}, "definitions": "The barrier for holes is the channel's valence edge less the insulator's, and that for electrons is the insulator's conduction edge less the channel's. By our own rule, the glass's valence edge passes over one filled level for every 20 anions, which in oxides usually puts it 0.2 to 0.7 eV under the highest, and with nitrogen can put it further. Its conduction edge passes over up to as many empty levels that are spread over fewer than ten atoms.", "run_times": ["r²SCAN and HSE06 on the channel's crystal in our DFT code (8 atoms): 28 s on 16 vCPUs (AMD EPYC).", "melt, quench and vibrations of the glass with PET-MAD, 6 runs (99 atoms): 888 to 1,535 s each on 4 vCPUs (AMD EPYC, Intel Xeon).", "r²SCAN relaxation of the glass in our DFT code, 6 runs (99 atoms): 70 to 394 s each on 16 vCPUs (AMD EPYC, Intel Xeon).", "levels of the glass in our DFT code, once with HSE06 and twice with dielectric-dependent PBE0, 6 runs (99 atoms): 195 to 486 s each on 16 vCPUs (AMD EPYC, Intel Xeon).", "melt and quench of the insulator on the channel with PET-MAD, 10 runs (238 atoms): 1,164 to 1,743 s each on 16 vCPUs (AMD EPYC).", "r²SCAN relaxation of the stack in our DFT code, 10 runs (238 atoms): 223 to 431 s each on 16 vCPUs (AMD EPYC, Intel Xeon)."]}